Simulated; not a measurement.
{"formula": "Ca2RhZn2", "space_group": "Immm", "property": "Bader charges", "method": {"name": "r²SCAN, with Bader's analysis of the density", "program": "our DFT code", "known_error": "In our tests on over 100 crystals, our DFT code's and VASP's mean charges of an element differed by 0.01 e in the median, and by about 0.3 e at most, in perchlorates, where our DFT code's match a calculation with all the electrons."}, "notes": ["A Bader charge is not an oxidation state: in a salt it's usually smaller, and in an alloy it also counts how the atoms share the space.", "Our own script averages the atoms' charges, and gives any maximum of the density on a bond between two like atoms of a non-metal or metalloid to those atoms.", "Electrons between the atoms, as in an electride, count as an atom's unless the density has a maximum there."], "values": {"mean_charges_e": {"Ca": 1.33, "Rh": -1.58, "Zn": -0.54}, "mean_basin_volumes_Å3": {"Ca": 15.2, "Rh": 32.1, "Zn": 22.3}}, "structure": {"cell": {"a": 4.39, "b": 5.29, "c": 9.221}, "sites": [["Ca", "4i", 0, 0, 0.3101], ["Rh", "2b", 0, 0.5, 0.5], ["Zn", "4g", 0, 0.2432, 0]], "relaxed_in": "r²SCAN", "starting_structure": "a calculated one from the Alexandria database"}, "ground_state": {"method": "r²SCAN", "program": "our DFT code", "energy_above_hull_meV_per_atom": 20, "magnetic_order": "none"}, "run_times": {"this_property": ["Our DFT code, r²SCAN single point with Bader charges (5 atoms, 784 k-points): 18 s on 4 vCPUs (AMD EPYC)."]}}